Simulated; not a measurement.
{"formula": "CrRh3Se4", "space_group": "P-43m", "property": "magnetic ground state among collinear orders", "method": {"name": "r²SCAN", "program": "dft", "known_error": "On metals of V to Ni other than oxides and halides in our tests, it told rightly whether a magnet has a net moment or is an antiferromagnet in 82 of 96, made strong magnets' net moments 14% too large on average, and gave moments to 13 of 22 that have no magnetic order. Its competing phases and elements may have used any of our builds. Put on one zero, their energies agreed within 0.13 meV per atom in nine of ten, but about one magnetic run in fifty ended in another state."}, "notes": ["The moments are spins alone, and a site's is that within a sphere whose radius is about 0.4 of its atom's shortest bond.", "Plain r²SCAN's moments in the antiferromagnetic metals that we tested were about right where the measured ones are large, but 1 to 2 μB too high where those are about 2 μB or less. Plain r²SCAN also gives moments, small or large, to many metals that have no magnetic order.", "Without a U, r²SCAN can turn an insulating sulfide or selenide with moments into a metal, as r²SCAN did GaV₄S₈ in our tests, though most such metals had no gap in HSE06 either."], "caution": "Some of these results are doubtful; see the notes after them.", "structure": {"cell": {"a": 5.592}, "sites": [["Cr", "1a", 0, 0, 0], ["Rh", "3d", 0.5, 0, 0], ["Se", "4e", 0.2457, 0.2457, 0.2457]], "relaxed_in": "r²SCAN", "starting_structure": "a calculated one from the Alexandria database"}, "values": {"magnetic_order": "antiferromagnetic", "kind_of_order_is_decided_in_this_method": false, "net_moment_μB_per_formula_unit": 0.0, "site_moments_μB": {"Cr": [1.72, -1.72], "Rh": [0.09, -0.09, 0.0], "Se": [0.06, -0.06]}, "list_of_orders": [{"order": "the ground state's order (spins opposed in 1/3 of the Cr–Cr pairs at 5.59 Å)", "energy_meV_per_magnetic_atom": -1.2}, {"order": "parallel spins", "energy_meV_per_magnetic_atom": 0}, {"order": "spins opposed in half of the Cr–Cr pairs at 5.59 Å", "energy_meV_per_magnetic_atom": 28}, {"order": "spins opposed in 2/3 of the Cr–Cr pairs at 5.59 Å", "energy_meV_per_magnetic_atom": 51}, {"order": "spins opposed in all of the Cr–Cr pairs at 5.59 Å", "energy_meV_per_magnetic_atom": 104}]}, "ground_state": {"method": "r²SCAN", "program": "dft", "energy_above_hull_meV_per_atom": 199}, "notes_on_the_results": {"notes": ["By their coarse meshes of k-points, the list's energies can be several meV off.", "The magnetic order is undecided, since the lowest states are too close to rank with confidence. One of them has a net moment of 1.0 μB per formula unit, and the values are for another. Spins are opposed in 1/3 of the Cr–Cr pairs at 5.59 Å and in 2/3 at 7.91 Å. The spins form alternating (100) layers, 5.6 Å apart.", "This is the lowest state found from 13 collinear starts. The list's distances and energies, per Cr, are from rougher runs with fewer k-points, on the structure relaxed from parallel spins. With the full k-points, and relaxed only where that promised a gain, this state lies 3.5 meV per Cr below parallel spins. Relaxing this order promised next to no gain, so its structure is the one to which the parallel start relaxed. The list leaves out the state without moments, which lies at +133."]}}